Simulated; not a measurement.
{"formula": "PtInGa2", "space_group": "Cmcm", "property": "optical response and colour of a metal", "method": {"name": "r²SCAN", "program": "dft", "known_error": "In our tests on 21 metals, its reflectance near 633 nm missed the measured one by 4 percentage points in the median, but by 19 to 28 in copper, TiN and AuAl₂, and in an earlier test by 38 in VN."}, "notes": ["The spectrum is that of independent particles, without local fields or spin–orbit coupling. The free electrons' damping isn't calculated, but taken as 0.1 eV. The transitions between bands are smeared by 0.1 eV, and their lifetimes, which would smooth peaks and dips, are left out.", "A reflectance is a flat surface's at normal incidence, and the colour is that of its mirror reflection in daylight. They and ε are means over polarisations. The film is free-standing and has that mean ε, and the sunlight is AM1.5G. The sphere is far smaller than the wavelength, and a value for a range is a mean over photon energy.", "The lowest plasmon is taken as the first energy at which ε₁ rises through zero with an ε₂ under 2, or under 5 if that zero is sharp. The strongest peak of energy loss can lie far higher. Over 8 eV ε₁ often grazes zero, so the plasmon can be many eV wide, and another zero could have counted. Its energy hasn't been tested against measurement."], "structure": {"cell": {"a": 3.891, "b": 9.246, "c": 8.028}, "sites": [["Pt", "4c", 0, 0.2145, 0.25], ["In", "4c", 0, 0.9278, 0.25], ["Ga", "8f", 0, 0.3605, 0.5409]], "relaxed_in": "r²SCAN", "starting_structure": "a calculated one from the Alexandria database"}, "values": {"unscreened_plasma_energy_of_free_electrons_eV": 5.44, "least_unscreened_plasma_energy_over_polarisations_eV": 4.88, "polarisation_of_plasmon_and_onset": "along a", "lowest_plasmon_eV": 14.64, "interband_onset_eV": null, "reflectance_percent": {"450 nm": 64, "550 nm": 68, "633 nm": 65, "650 nm": 65}, "permittivity_at_633_nm": {"ε1": -4.1, "ε2": 40}, "interband_ε2": {"0.5 eV": 36, "0.75 eV": 34, "1 eV": 46, "1.25 eV": 39, "1.5 eV": 40, "2 eV": 39, "3 eV": 18, "5 eV": 7.2}, "plasmonic_quality_−ε1/ε2_at_633_nm": 0.1, "colour_CIELAB": {"L*": 86, "a*": -1, "b*": 3, "C*": 3}, "sunlight_absorbed_by_an_opaque_piece_percent": 34, "daylight_through_a_10_nm_film_percent": 12, "width_of_hyperbolic_range_eV": 0.0, "absorption_of_a_small_sphere_in_water_um2_per_um3": {"400 to 700 nm": 10, "700 to 1350 nm": 3.4}, "mean_interband_ε2_from_800_to_2500_nm": 39}, "ground_state": {"method": "r²SCAN", "program": "dft", "energy_above_hull_meV_per_atom": 44, "magnetic_order": "none"}, "notes_on_the_results": {"notes": ["The free electrons' plasma energy is 5.44 eV (6.1 along a, 4.9 along b and 5.3 along c). The plasmon is given for light polarised along a, where the crystal conducts best. With the transitions between bands, the lowest plasmon lies at 14.64 eV, where that polarisation's ε₁ rises through zero and ε₂, with the free electrons' part, is 0.73.", "Up to 8 eV, the mean ε₂ of the transitions between bands has a local peak of 48 at 1.0 eV. For light polarised along a, the ε₂ of the transitions between bands is already over 1 at 0.3 eV, the lowest energy that is looked at, so no onset is given. A clear window, in which it stays under 1 just above the plasmon, is looked for only where the plasmon lies under 5 eV.", "At 633 nm, by axis, ε is −9.4 + 33i along a, −4.1 + 55i along b and 1.2 + 31i along c. Depending on the polarisation, it reflects 67% along a, 70% along b and 60% along c, a contrast of 10 points.", "The absorption of a small sphere of it in water has no strong, clear peak between 0.5 and 5 eV, but rises to 74 μm² per μm³ by 5 eV. The sphere's plasmon needs ε₁ near −3.5 and a small ε₂.", "From 0.73 eV to 2.00 eV, ε₁ is negative for one polarisation and positive for another. But to count as hyperbolic it has to be larger in size than ε₂ in both, and no such range is 0.05 eV wide. Within that stretch it comes nearest at 0.89 eV, where ε is −13 + 46i along a, 11 + 38i along b and 12 + 47i along c."]}, "run_times": {"this_property": ["r²SCAN single point with independent-particle optics (8 atoms, 432 k-points, 216-point k-mesh for the optics, 111 bands, k·p interpolation between the k-points): 90 s on 4 vCPUs (AMD EPYC)."]}}